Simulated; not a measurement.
{"formula": "YMg2Sn2", "space_group": "Cmcm", "property": "Bader charges", "method": {"name": "r²SCAN, with Bader's analysis of an all-electron density by linearised augmented plane waves (LAPW), on the structure that was relaxed by PAW", "program": "The DFT code, after a first analysis in the DFT code", "known_error": "LAPW is used since a first analysis by PAW showed a very flat density between the atoms. There a small change of the density can create, remove or multiply the electrons outside the atoms, and the DFT code warns that even a small error or strain can change an atom's charge by over 1 e. We give no figure for LAPW's own error, and these values are for one functional, one volume and one k-mesh, and for its default basis. A larger basis can still change or remove a faint maximum."}, "notes": ["Sites are numbered by element in the order of the structure's list, and are given only where an element's atoms differ by 0.05 e or more.", "A Bader charge is not an oxidation state: in a salt it's usually smaller, and in an alloy it also counts how the atoms share the space.", "Our own script averages the atoms' charges, and gives any maximum of the density on a bond between two like atoms of a non-metal or metalloid to those atoms.", "Electrons between the atoms, as in an electride, count as an atom's unless the density has a maximum there.", "The values leave out spin–orbit coupling."], "structure": {"cell": {"a": 4.425, "b": 24.997, "c": 4.422}, "sites": [["Y", "4c", 0, 0.1526, 0.25], ["Mg", "4c", 0, 0.5459, 0.25], ["Mg", "4c", 0, 0.9549, 0.25], ["Sn", "4c", 0, 0.3746, 0.25], ["Sn", "4c", 0, 0.7495, 0.25]], "relaxed_in": "r²SCAN", "starting_structure": "a calculated one from the Alexandria database"}, "values": {"mean_charges_e": {"Y": 1.52, "Mg": 0.81, "Sn": -1.57}, "charges_of_unlike_sites_e": {"Sn1": -2.54, "Sn2": -0.59}, "mean_basin_volumes_Å3": {"Y": 17.6, "Mg": 14.0, "Sn": 38.3}}, "ground_state": {"method": "r²SCAN", "program": "dft", "energy_above_hull_meV_per_atom": 81, "magnetic_order": "none"}, "notes_on_the_results": {"notes": ["LAPW finds no maxima of the density that belong to no atom, but a small change of the density could create some.", "A run by PAW on the same build, with a cutoff of 700 eV, has no electrons outside the atoms, and the same charges within 0.02 e."]}, "run_times": {"this_property": ["r²SCAN single point with Bader charges (10 atoms, 384 k-points): 69 s on 4 vCPUs (Intel Xeon).", "r²SCAN all-electron LAPW single point with Bader charges (10 atoms, 384 k-points): 5.0 min on 4 vCPUs (Intel Xeon).", "r²SCAN single point with Bader charges (10 atoms, 384 k-points, 700 eV cutoff): 35 s on 4 vCPUs (Intel Xeon).", "Together these used 27 vCPU-minutes."]}}